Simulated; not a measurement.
{"formula": "Ba4OI6", "space_group": "P6_3mc", "property": "refractive index and optical absorption", "method": {"name": "r²SCAN with spin–orbit coupling, by independent particles, with the shift that would give HSE06's gap without the coupling, and without excitons, local fields or phonons", "program": "dft", "known_error": "In our tests it missed 15 measured gaps of compounds of Tl, Pb or Bi by 0.4 eV on average, mostly too low, and eight refractive indices were 4% too high."}, "notes": ["Each transition is smeared by 0.1 eV, which limits how well an onset is placed.", "The remaining notes are on the crystal's structure and ground state.", "The gap of a halide in r²SCAN+rVV10 is typically 25 to 35% too narrow, by our tests.", "With spin–orbit coupling a gap in r²SCAN+rVV10 is usually too narrow, so it needn't be nearer the real one than the gap without."], "caution": "The crystal's structure or ground state is in some doubt; see the notes after the results.", "values": {"refractive_index_at_long_wavelengths": 1.99, "electronic_permittivity": 3.94, "refractive_index_at_589_nm": 2.04, "refractive_index_at_589_nm_by_polarisation": {"across c": 2.04, "along c": 2.05}, "birefringence_at_long_wavelengths": 0.007, "birefringence_at_589_nm": 0.009, "abbe_number": 24, "onset_of_direct_absorption_at_1_per_μm_eV": 4.84, "onset_above_band_gap_eV": 0.16, "onset_of_direct_absorption_at_10_per_μm_eV": 5.25, "direct_absorption_at_589_nm_per_μm": 0, "efficiency_of_an_ideal_solar_cell_0.5_μm_thick_by_direct_absorption_percent": 0.0}, "structure": {"cell": {"a": 10.879, "c": 8.428}, "sites": [["Ba", "2b", "1/3", "2/3", 0], ["Ba", "6c", 0.2041, 0.7959, 0.393], ["O", "2b", "1/3", "2/3", 0.2989], ["I", "6c", 0.1363, 0.8637, 0.0083], ["I", "6c", 0.4679, 0.5321, 0.6966]], "relaxed_in": "r²SCAN+rVV10", "starting_structure": "a measured one from the Crystallography Open Database"}, "ground_state": {"method": "r²SCAN+rVV10", "program": "dft", "energy_above_hull_meV_per_atom": 0, "magnetic_order": "none"}, "notes_on_the_results": {"notes": ["Every transition is moved up by 0.51 eV, which without the coupling would make the least direct gap 5.01 eV, as in HSE06. The coupling narrows r²SCAN's least direct gap by 0.24 eV, to 4.26 eV, which the shift makes 4.77 eV. It narrows r²SCAN's band gap by 0.32 eV, and the same change turns the 4.99 eV in HSE06 into 4.68 eV.", "Some polarisation reaches 1 per μm at 4.80 eV, and at 4.89 eV all of them do, a spread of 0.10 eV. By axis, it is first reached at 4.89 eV across c and 4.80 eV along c.", "Up to 12 eV, the mean ε₂, smoothed by 0.1 eV, has a peak of 7.5 at 6.3 eV.", "Without the coupling, by the same functional and shift, absorption would reach 1 per μm at 5.08 eV, which is 0.09 eV above its band gap of 4.99 eV; the spread between polarisations would be 0.09 eV; the index at 589 nm would be 2.04; the Abbe number would be 24.7; a film's efficiency would be 0.0%.", "The onsets share the error of HSE06's gap. In our tests on crystals other than halides to which it gave 4 to 6 eV, HSE06 missed 14 measured band gaps by 0.4 eV on average, nearly always too narrow, and 28 edges of absorption by as much, either way.", "The remaining notes are on the crystal's structure and ground state.", "The ground state's band edges weren't searched for again with spin–orbit coupling, so its gap with that may be too wide."]}, "run_times": {"this_property": ["r²SCAN single point, 2 runs (22 atoms): 25 s (3×3×3 k-mesh) and 56 s (80 k-points) on 4 vCPUs (AMD EPYC).", "r²SCAN single point with band energies, 3 runs (22 atoms, 3×3×3 k-mesh): from 15 s (bands at 9 k-points) to 32 s (bands at 28 k-points) on 16 vCPUs (AMD EPYC), summing to 78 s.", "HSE06 single point with band energies (22 atoms, 12 k-points, bands at 5 k-points): 62 s on 32 vCPUs (AMD EPYC).", "r²SCAN+SOC single point with band energies (22 atoms, 3×3×3 k-mesh, with a search for the band edges over many further k-points): 57 s on 16 vCPUs (AMD EPYC).", "r²SCAN+SOC single point with independent-particle optics (22 atoms, 36 k-points, 972-point k-mesh for the optics, 664 bands): 28 min on 16 vCPUs (AMD EPYC).", "r²SCAN single point with independent-particle optics (22 atoms, 36 k-points, 972-point k-mesh for the optics, 332 bands): 5.5 min on 16 vCPUs (AMD EPYC).", "r²SCAN single point with independent-particle optics (22 atoms, 36 k-points, 332 bands, k·p interpolation between the k-points): 4.1 min on 4 vCPUs (AMD EPYC).", "Together these used 10 vCPU-hours."]}}